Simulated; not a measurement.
{"formula": "BaPtIrO6", "space_group": "P312", "property": "infrared spectrum", "method": {"name": "r²SCAN, from the harmonic vibrations at Γ and the Born charges, with those charges from Berry phases, and with the electronic permittivity in HSE06", "program": "dft", "known_error": "In our tests of r²SCAN on 200 measured infrared and Raman lines of 41 crystals, half of the frequencies were within 1.6% and nine in ten within 7%, soft ones worst, but no intensity was compared with a measurement; none of those tests was on a magnet."}, "notes": ["In our tests HSE06's electronic permittivity was 5% below the measured one in MnO, and 7 to 25% below PBEsol+U's in four oxides.", "By symmetry, the optical modes are 3A1, seen in Raman spectra alone; 5A2, seen in infrared spectra alone; and 8E, seen in both Raman and infrared spectra.", "Only a few kinds of bond are examined in naming a mode's motion, so it may also stretch others.", "The lines are at their harmonic, transverse frequencies. Stability away from Γ wasn't calculated. Intensities are areas, averaged over directions and for a mole of the formula as it's written. A relative one has the largest as 100, and is null where symmetry forbids the line. Brackets give the direction of the field that is absorbed. Only the main shares of the kinetic energy are given.", "The values leave out spin–orbit coupling.", "The remaining notes are on the crystal's structure and ground state.", "The magnetic orders were compared without spin–orbit coupling, which is strong on Ir, and can change which is lowest.", "r²SCAN can choose the wrong magnetic order, or give one to a crystal that really has none."], "caution": "The crystal's structure or ground state is in some doubt; see the notes after the results.", "structure": {"cell": {"a": 5.268, "c": 5.739}, "sites": [["Ba", "1a", 0, 0, 0], ["Pt", "1d", "1/3", "2/3", 0.5], ["Ir", "1f", "2/3", "1/3", 0.5], ["O", "6l", 0.377, 0.0083, 0.6852]], "relaxed_in": "r²SCAN", "starting_structure": "a calculated one from the Alexandria database"}, "values": {"infrared_active_lines": 13, "strongest_line_cm-1": 519, "its_intensity_km_per_mol": 3590, "total_intensity_km_per_mol": 7152, "highest_polar_longitudinal_frequency_cm-1": 664, "lines": [{"frequency_cm-1": 87, "symmetry": "E (⊥ c)", "relative_intensity": 3, "raman_active": true, "kinetic_energy": "Ba 78%"}, {"frequency_cm-1": 103, "symmetry": "A2 (∥ c)", "relative_intensity": 5, "raman_active": false, "kinetic_energy": "Ba 69%, O 19%"}, {"frequency_cm-1": 164, "symmetry": "A2 (∥ c)", "relative_intensity": 0, "raman_active": false, "kinetic_energy": "Ir 51%, Pt 42%"}, {"frequency_cm-1": 228, "symmetry": "A2 (∥ c)", "relative_intensity": 0, "raman_active": false, "kinetic_energy": "O 83%"}, {"frequency_cm-1": 228, "symmetry": "E (⊥ c)", "relative_intensity": 0, "raman_active": true, "kinetic_energy": "O 76%"}, {"frequency_cm-1": 262, "symmetry": "E (⊥ c)", "relative_intensity": 0, "raman_active": true, "kinetic_energy": "Ir 37%, Pt 34%, O 29%"}, {"frequency_cm-1": 302, "symmetry": "E (⊥ c)", "relative_intensity": 2, "raman_active": true, "kinetic_energy": "O 94%"}, {"frequency_cm-1": 326, "symmetry": "A1", "relative_intensity": null, "raman_active": true, "kinetic_energy": "O 100%"}, {"frequency_cm-1": 519, "symmetry": "E (⊥ c)", "relative_intensity": 100, "raman_active": true, "kinetic_energy": "O 88%", "motion": "stretches Pt–O"}, {"frequency_cm-1": 520, "symmetry": "A2 (∥ c)", "relative_intensity": 0, "raman_active": false, "kinetic_energy": "O 94%", "motion": "stretches Pt–O"}, {"frequency_cm-1": 556, "symmetry": "E (⊥ c)", "relative_intensity": 5, "raman_active": true, "kinetic_energy": "O 99%", "motion": "stretches Ir–O"}, {"frequency_cm-1": 557, "symmetry": "A2 (∥ c)", "relative_intensity": 27, "raman_active": false, "kinetic_energy": "O 84%", "motion": "stretches Ir–O"}, {"frequency_cm-1": 563, "symmetry": "E (⊥ c)", "relative_intensity": 0, "raman_active": true, "kinetic_energy": "O 98%", "motion": "stretches Pt–O"}, {"frequency_cm-1": 585, "symmetry": "A1", "relative_intensity": null, "raman_active": true, "kinetic_energy": "O 100%", "motion": "stretches Pt–O"}, {"frequency_cm-1": 591, "symmetry": "E (⊥ c)", "relative_intensity": 56, "raman_active": true, "kinetic_energy": "O 95%", "motion": "stretches Ir–O"}, {"frequency_cm-1": 682, "symmetry": "A1", "relative_intensity": null, "raman_active": true, "kinetic_energy": "O 100%", "motion": "stretches Ir–O"}]}, "ground_state": {"method": "r²SCAN", "program": "dft", "energy_above_hull_meV_per_atom": 17, "magnetic_order": "antiferromagnetic"}, "notes_on_the_results": {"notes": ["The Born charges, as means over directions and each element's atoms, are 3.08 for Ba, 3.42 for Pt, 4.96 for Ir and −1.91 for O. A line's dipole needn't follow from the mean Born charges, since their principal values run from 2.44 to 4.38 for Ba, from 1.42 to 4.42 for Pt, from 3.01 to 5.94 for Ir and from −3.51 to −0.58 for O.", "The remaining notes are on the crystal's structure and ground state.", "Without a U, the gap in r²SCAN of a compound with moments on an open d shell can be several times too narrow."]}, "run_times": {"this_property": ["r²SCAN finite-difference Γ-point phonons with their ground state (18 atoms, 196 k-points, spin-polarised): 5.2 min on 16 vCPUs (AMD EPYC).", "r²SCAN single point with Berry-phase polarisation, 10 runs (18 atoms, 196 k-points, spin-polarised): 13 to 57 s each on 16 vCPUs (AMD EPYC), summing to 7.0 min.", "HSE06 single point (18 atoms, 32 k-points, spin-polarised): 33 s on 16 vCPUs (AMD EPYC).", "HSE06 DFPT permittivity and Born charges with their ground state (18 atoms, 32 k-points, further k-points of its own for the field's response, spin-polarised): 2.5 min on 32 vCPUs (AMD EPYC).", "Together these used 4.7 vCPU-hours."]}}